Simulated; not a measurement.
{"material": "amorphous Sn₈₀Zr₂₀ oxide", "family": "amorphous oxide semiconductors", "design": {"base": "Sn", "second": "Zr", "second_percent": 20, "third": null, "third_percent": 0, "fourth": null, "fourth_percent": 0}, "nominal_atomic_percent": {"O": 66.67, "Sn": 26.67, "Zr": 6.67}, "method": "One cell of this glass, which learned potentials quenched from the melt and DFT then relaxed. One cell's values scatter about the glass's. Springs kept the hot anions from pairing. So fast a quench leaves more disorder than a real glass has, and the composition may really crystallise or unmix. VASP then calculated the cells in r²SCAN+rVV10 at one k-point, without spin. A cell counts as relaxed if no force is over 0.15 eV/Å. A learned potential proposes how the ions follow a strain or a field, and directions in which it slides are pinned. That can leave one cell's modulus a fifth too high. The moduli are Voigt's averages, an upper bound. Neighbours are counted within 1.32 times the cation's usual distance to its three nearest anions, and their means are over the cations. The mean bond length averages each kind of bond's median. The formation energy is from the elements' crystals and molecules, whose runs had their own cutoff and k-meshes, with no correction. The electrons' responses are plain r²SCAN's. ε∞ is from our DFT code, by perturbation theory on a 3×3×3 mesh, with the cells as VASP had relaxed them. The ions' part of κ is VASP's, with Born charges from a finite field at one k-point. The spectrum is VASP's, of independent electrons on a 3×3×3 mesh, with the empty bands raised by HSE06's shift. Tauc's line is fitted where α is 30,000 to 200,000 per cm, and no gap is given where it ends well below the cells' lowest transitions. The index is at 633 nm, from our DFT code's ε∞, with that spectrum's dispersion.", "check_against_measurements": {"summary": "Against measurements on dense films and bulk glasses of oxides and oxynitrides, this method's mean error, and its root-mean-square error in a change, were: density 1% low and 5% (45 cases); Young's modulus 18% low and 21% (29 cases); index 1% high and 3% (34 cases); dielectric constant κ 3% low and 37% (76 cases); Tauc gap 13% low and 23% (31 cases, and 1 with no value). Over amorphous materials of all sorts, they were 1% high and 2% for 50 bond lengths, and 1% high and 13% for 53 coordination numbers. No formation energy or thermal conductivity was compared. Those cases had ε∞ from VASP's finite field at one k-point, so the index and κ with our DFT code's ε∞ haven't been compared with measurements.", "properties": {"density": {"bar": "met", "least_change_taken_as_resolved": "12%"}, "Young's modulus": {"bar": "missed, with an error in a change of 21% (23% among films), against a bar of 11% and 64% for predicting no change", "least_change_taken_as_resolved": "26%"}, "refractive index": {"bar": "missed, with an error in a change of 4.1% among films, against a bar of 3.5% and 19% for predicting no change", "least_change_taken_as_resolved": "7%"}, "dielectric constant κ": {"bar": "missed, with an error in a change of 37% (45% among films), against a bar of 15% and 90% for predicting no change", "least_change_taken_as_resolved": "57%"}, "mean bond length": {"bar": "missed, with an error in a change of 2.7% among films, against a bar of 2% and 22% for predicting no change", "least_change_taken_as_resolved": "4%"}, "mean coordination number": {"bar": "missed, with an error in a change of 13% (15% among films), against a bar of 10% and 69% for predicting no change", "least_change_taken_as_resolved": "17%"}}}, "atoms_in_the_cell": {"O": 68, "Sn": 27, "Zr": 7}, "density_g_per_cm3": 6.001, "youngs_modulus_gpa": 102.091, "mean_coordination": 5.882, "mean_bond_length_angstrom": 2.073, "formation_energy_ev_per_atom": -2.074, "static_dielectric_constant": 14.944, "refractive_index": 2.077, "tauc_gap_ev": 2.89, "bulk_modulus_gpa": 84.735, "shear_modulus_gpa": 39.29, "electronic_dielectric_constant": 4.139, "hse06_gap_between_levels_at_gamma_ev": 2.697, "failures": [], "structure_from_the_learned_potential": {"cubic_cell_side_angstrom": 11.124, "positions_angstrom": {"O": [[5.089, 10.465, 3.91], [6.338, 10.242, 7.348], [7.295, 10.032, 10.079], [5.417, 1.563, 10.091], [1.883, 3.559, 9.555], [8.994, 2.339, 1.274], [7.84, 2.0, 8.675], [7.637, 11.111, 2.075], [5.256, 9.672, 1.061], [9.927, 10.196, 8.517], [9.57, 8.846, 2.941], [4.725, 7.926, 3.054], [7.362, 9.632, 4.566], [9.511, 4.759, 10.602], [10.663, 2.632, 5.519], [2.892, 2.142, 2.648], [2.608, 9.523, 3.402], [0.443, 6.068, 9.267], [3.311, 1.642, 8.202], [9.802, 7.698, 0.239], [10.608, 9.687, 5.132], [4.123, 4.219, 1.661], [1.464, 8.344, 1.175], [7.834, 3.864, 6.523], [0.138, 8.112, 7.12], [5.205, 8.221, 6.277], [3.289, 2.276, 0.192], [5.84, 1.647, 7.261], [8.728, 3.829, 3.46], [8.973, 0.635, 6.372], [0.503, 11.114, 1.939], [3.156, 4.361, 4.361], [0.425, 8.692, 9.917], [6.348, 6.11, 5.893], [0.747, 5.402, 6.054], [2.502, 8.701, 7.9], [3.072, 5.9, 8.372], [8.623, 6.719, 4.136], [1.578, 11.056, 9.687], [7.346, 8.236, 1.448], [5.39, 7.82, 8.836], [6.88, 3.696, 10.504], [7.079, 5.389, 8.517], [1.469, 0.936, 4.568], [9.961, 10.417, 0.216], [10.751, 5.96, 1.788], [5.947, 2.367, 2.119], [4.595, 10.427, 9.397], [8.081, 5.461, 1.445], [3.834, 7.96, 10.887], [0.741, 3.814, 2.936], [6.967, 1.757, 4.567], [0.357, 3.417, 0.465], [4.562, 4.148, 9.653], [4.287, 1.654, 4.964], [10.549, 2.866, 8.345], [3.058, 7.03, 5.487], [2.143, 3.072, 6.453], [7.783, 7.506, 9.755], [9.621, 0.908, 3.587], [5.764, 6.324, 11.05], [0.977, 0.196, 6.886], [5.778, 4.5, 4.146], [2.241, 5.645, 0.345], [3.821, 10.449, 6.165], [8.504, 7.894, 6.89], [2.833, 10.685, 0.926], [4.736, 4.199, 6.984]], "Sn": [[6.558, 0.392, 8.874], [10.676, 0.526, 5.301], [5.233, 3.072, 0.325], [4.412, 9.282, 7.786], [7.638, 5.555, 10.546], [2.144, 3.688, 1.335], [9.623, 10.682, 2.155], [3.47, 8.729, 1.594], [0.709, 9.763, 8.103], [7.888, 1.946, 2.853], [9.015, 7.139, 2.053], [6.071, 8.406, 10.782], [2.246, 0.304, 2.848], [4.446, 5.525, 5.445], [6.46, 9.559, 2.722], [3.396, 0.781, 10.035], [3.12, 3.748, 8.117], [1.091, 3.843, 4.902], [0.904, 10.108, 0.201], [0.026, 4.105, 9.657], [4.533, 3.033, 3.485], [9.854, 4.102, 1.592], [8.992, 8.592, 5.082], [4.01, 8.815, 4.748], [0.526, 6.886, 0.048], [3.888, 6.046, 10.243], [6.818, 7.185, 7.536]], "Zr": [[1.486, 6.783, 7.238], [9.172, 2.425, 7.092], [6.357, 3.461, 8.316], [6.021, 0.382, 5.579], [2.743, 1.115, 6.287], [7.683, 4.903, 4.791], [9.194, 9.113, 9.912]]}}, "structure_relaxed_by_dft": {"cubic_cell_side_angstrom": 11.092, "positions_angstrom": {"O": [[5.101, 10.398, 3.938], [6.332, 10.188, 7.372], [7.271, 10.012, 10.091], [5.405, 1.546, 10.083], [1.873, 3.564, 9.522], [8.972, 2.315, 1.243], [7.831, 2.004, 8.685], [7.618, 11.066, 2.078], [5.234, 9.625, 1.104], [9.873, 10.176, 8.466], [9.589, 8.824, 2.926], [4.666, 7.843, 3.071], [7.39, 9.592, 4.579], [9.476, 4.739, 10.556], [10.602, 2.644, 5.497], [2.885, 2.148, 2.629], [2.599, 9.509, 3.396], [0.431, 6.042, 9.216], [3.315, 1.639, 8.183], [9.766, 7.649, 0.221], [10.641, 9.678, 5.092], [4.116, 4.231, 1.662], [1.436, 8.317, 1.183], [7.816, 3.859, 6.523], [0.097, 8.091, 7.064], [5.189, 8.2, 6.272], [3.267, 2.294, 0.178], [5.857, 1.628, 7.229], [8.712, 3.808, 3.447], [8.901, 0.602, 6.318], [0.511, 0.015, 1.919], [3.145, 4.356, 4.345], [0.415, 8.666, 9.876], [6.337, 6.105, 5.859], [0.669, 5.41, 5.988], [2.462, 8.669, 7.881], [3.066, 5.896, 8.321], [8.664, 6.692, 4.149], [1.555, 11.046, 9.656], [7.338, 8.196, 1.473], [5.342, 7.779, 8.829], [6.858, 3.703, 10.48], [7.034, 5.399, 8.49], [1.467, 0.958, 4.545], [9.933, 10.388, 0.208], [10.741, 5.938, 1.786], [5.929, 2.346, 2.098], [4.571, 10.377, 9.406], [8.066, 5.444, 1.454], [3.785, 7.958, 10.847], [0.732, 3.802, 2.913], [6.95, 1.766, 4.55], [0.354, 3.398, 0.453], [4.55, 4.144, 9.609], [4.284, 1.625, 4.934], [10.537, 2.809, 8.311], [3.036, 7.003, 5.483], [2.116, 3.073, 6.433], [7.742, 7.502, 9.728], [9.605, 0.926, 3.561], [5.734, 6.318, 11.048], [0.958, 0.228, 6.864], [5.778, 4.484, 4.125], [2.242, 5.639, 0.334], [3.794, 10.407, 6.169], [8.494, 7.856, 6.889], [2.84, 10.652, 0.912], [4.728, 4.186, 6.944]], "Sn": [[6.56, 0.396, 8.875], [10.642, 0.545, 5.276], [5.215, 3.077, 0.322], [4.371, 9.25, 7.789], [7.619, 5.558, 10.525], [2.142, 3.69, 1.321], [9.609, 10.66, 2.143], [3.443, 8.682, 1.605], [0.685, 9.746, 8.054], [7.864, 1.94, 2.828], [9.018, 7.115, 2.059], [6.045, 8.398, 10.766], [2.249, 0.315, 2.834], [4.441, 5.516, 5.407], [6.467, 9.513, 2.74], [3.38, 0.775, 10.02], [3.107, 3.743, 8.086], [1.071, 3.837, 4.876], [0.904, 10.077, 0.19], [0.008, 4.072, 9.616], [4.532, 3.018, 3.478], [9.838, 4.074, 1.594], [9.039, 8.559, 5.099], [3.971, 8.778, 4.751], [0.529, 6.857, 0.034], [3.884, 6.05, 10.186], [6.78, 7.194, 7.507]], "Zr": [[1.435, 6.748, 7.218], [9.129, 2.389, 7.077], [6.343, 3.474, 8.278], [6.074, 0.353, 5.58], [2.746, 1.116, 6.264], [7.686, 4.898, 4.784], [9.165, 9.085, 9.879]]}}, "run_times": ["r²SCAN response to a field in our DFT code, 4 runs (99 to 102 atoms): 30 to 49 s each on one H100."]}